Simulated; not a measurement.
{"formula": "AcNpHfO6", "space_group": "P-31c", "property": "magnetic ground state among collinear orders", "method": {"name": "r²SCAN+U (U = 1 eV on Np)", "program": "dft", "known_error": "Our tests don't give its error for the magnetic order of a compound of Np or Pu, and it can choose the wrong order, or give one to a crystal that really has none."}, "notes": ["The moments are spins alone, and a site's is that within a sphere whose radius is about 0.4 of its atom's shortest bond.", "The values with spin–orbit coupling rest on a further run, with no atom moved and the spins started along c. All the others leave it out. A small change in an actinide's spin doesn't show that the coupling matters little.", "The moments on neptunium are the spins alone, without the orbital moment, which opposes the spin and is usually as large or larger. The real moments on neptunium, and their order, may be quite different, or they may vanish.", "With spin–orbit coupling a gap in r²SCAN+U is usually too narrow, so it needn't be nearer the real one than the gap without."], "caution": "Some of these results are doubtful; see the notes after them.", "values": {"magnetic_order": "ferromagnetic", "kind_of_order_is_decided_in_this_method": false, "net_moment_μB_per_formula_unit": 2.0, "magnetisation_T": 0.16, "site_moments_μB": {"Np": 1.83, "O": -0.03}, "with_spin_orbit": {"sizes_of_spin_moments_μB": {"Np": 1.71}, "net_spin_moment_μB_per_formula_unit": 1.89}, "without_it_on_the_same_k_points": {"sizes_of_spin_moments_μB": {"Np": 1.83}, "net_spin_moment_μB_per_formula_unit": 2.0}, "list_of_orders": [{"order": "parallel spins", "energy_meV_per_magnetic_atom": 0}, {"order": "spins opposed in none of the Np–Np pairs at 5.66 Å and half at 6.17 Å", "energy_meV_per_magnetic_atom": 0.1}, {"order": "spins opposed in none of the Np–Np pairs at 5.66 Å and all at 6.17 Å", "energy_meV_per_magnetic_atom": 0.3}, {"order": "spins opposed in 2/3 of the Np–Np pairs at 5.66 Å and 2/3 at 6.17 Å", "energy_meV_per_magnetic_atom": 2.9}]}, "structure": {"cell": {"a": 5.656, "c": 10.466}, "sites": [["Ac", "2b", 0, 0, 0], ["Np", "2c", "1/3", "2/3", 0.25], ["Hf", "2d", "2/3", "1/3", 0.25], ["O", "12i", 0.007, 0.3715, 0.6427]], "relaxed_in": "r²SCAN+U (U = 1 eV on Np)", "starting_structure": "a calculated one from the Alexandria database"}, "ground_state": {"method": "r²SCAN+U", "program": "dft", "energy_above_hull_meV_per_atom": 93}, "notes_on_the_results": {"notes": ["By their coarse meshes of k-points, the list's energies can be several meV off.", "The magnetic order is undecided, since the lowest states are too close to rank with confidence. One of them has opposed spins and no net moment, and the values are for another.", "This is the lowest state found from seven collinear starts. The list's distances and energies, per Np, are from rougher runs with fewer k-points, on the structure relaxed from parallel spins. In the rougher runs, an opposed order at +2.9 meV per Np has a gap in r²SCAN+U that is 0.09 eV wider than parallel spins'. The list leaves out further states, from +2.9 up.", "The electrons with a U may settle in several states, and this is the lowest that a search found in this cell."]}}